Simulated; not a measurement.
{"formula": "C13H9AlBCl6N", "space_group": "P-1", "property": "effective masses", "method": {"name": "r²SCAN+rVV10 without spin–orbit coupling or phonons, as the bare bands' conductivity masses, averaged over each edge's carriers at 300 K", "program": "The DFT code and BoltzTraP2 26.3.1"}, "notes": ["A carrier's mass is the harmonic mean over directions.", "The distance to the next band is the least at one k-point, among the states within 0.1 eV of the edge.", "A density-of-states mass gives the effective density of states at 300 K, and can lie under the conductivity mass where a band isn't parabolic.", "Values are capped at 50 mₑ. A heavier mass is only rough, and the interpolation's noise can make it far too light.", "Coordinates of k are in the reciprocal axes of the conventional cell."], "caution": "The crystal's structure or ground state is in some doubt; see the notes after the results.", "structure": {"cell": {"a": 8.533, "b": 9.503, "c": 11.853, "alpha": 83.7, "beta": 90.59, "gamma": 63.91}, "sites": [["N", "2i", 0.0014, 0.2197, 0.27], ["H", "2i", 0.011, 0.7161, 0.353], ["H", "2i", 0.1637, 0.2191, 0.0772], ["H", "2i", 0.1737, 0.3549, 0.519], ["H", "2i", 0.2482, 0.8724, 0.6765], ["H", "2i", 0.242, 0.8051, 0.3257], ["H", "2i", 0.358, 0.8813, 0.4893], ["H", "2i", 0.36, 0.4234, 0.3918], ["H", "2i", 0.3788, 0.3188, 0.0476], ["H", "2i", 0.4712, 0.4322, 0.2007], ["Al", "2i", 0.3849, 0.2379, 0.7653], ["B", "2i", 0.0844, 0.8071, 0.8311], ["C", "2i", 0.0032, 0.2578, 0.4685], ["C", "2i", 0.0621, 0.789, 0.6246], ["C", "2i", 0.0636, 0.7499, 0.4232], ["C", "2i", 0.1265, 0.3151, 0.4496], ["C", "2i", 0.1291, 0.2695, 0.2521], ["C", "2i", 0.1907, 0.3229, 0.343], ["C", "2i", 0.1941, 0.8379, 0.6076], ["C", "2i", 0.1907, 0.7996, 0.4084], ["C", "2i", 0.2007, 0.267, 0.146], ["C", "2i", 0.2562, 0.843, 0.5015], ["C", "2i", 0.3155, 0.3819, 0.3222], ["C", "2i", 0.3225, 0.324, 0.1294], ["C", "2i", 0.3778, 0.3849, 0.2167], ["Cl", "2i", 0.0532, -0.006, 0.8513], ["Cl", "2i", 0.1367, 0.3169, 0.8396], ["Cl", "2i", 0.2182, 0.6443, 0.926], ["Cl", "2i", 0.3799, 0.4307, 0.6485], ["Cl", "2i", 0.4055, 0.8347, 0.1082], ["Cl", "2i", 0.4274, 0.0482, 0.6675]], "relaxed_in": "r²SCAN+rVV10", "starting_structure": "a measured one from the Crystallography Open Database"}, "values": {"electron_mass_mₑ": 4.4, "electron_masses_by_direction_mₑ": {"at 25° from [11−1]": 2.6, "at 14° from [011]": 3.9, "at 6° from the normal to the bc plane": 18}, "electron_density_of_states_mass_mₑ": 3.9, "effective_density_of_conduction_states_at_300_K_per_cm3": 1.9e+20, "conduction_bottom_at": "zone-boundary point k = (0, 0.5, 0)", "distance_to_the_next_conduction_band_eV": 0.11, "hole_mass_mₑ": 3.3, "hole_masses_by_direction_mₑ": {"at 10° from [110]": 1.6, "at 3° from [1−10]": 3.2, "normal to the ab plane": "over 50"}, "hole_density_of_states_mass_mₑ": 3.8, "effective_density_of_valence_states_at_300_K_per_cm3": 1.9e+20, "valence_top_at": "zone-boundary point k = (0.5, 0.5, 0.5)", "distance_to_the_next_valence_band_eV": 0.13}, "ground_state": {"method": "r²SCAN+rVV10", "program": "dft", "energy_above_hull_meV_per_atom": 144, "magnetic_order": "none"}, "notes_on_the_results": {"notes": ["Holes, whose edge lies at the zone-boundary point k = (0.5, 0.5, 0.5): 1.65 mₑ at 10° from [110], 3.23 at 3° from [1−10] and 490 normal to the ab plane, with a harmonic mean of 3.27. Their density-of-states mass, with all bands and valleys, is 3.81 mₑ. At the edge's own wavevector, the next band lies 0.31 eV lower. Among the states within 0.1 eV of the edge, that vertical distance falls to about 0.13 eV.", "The remaining notes are on the crystal's structure and ground state.", "In our tests on crystals of molecules, so narrow a gap in r²SCAN+rVV10 was typically 25 to 40% narrower than HSE06's, which may itself be too narrow."], "on_the_method": {"known_error": "We have no test on crystals of molecules or on bands as narrow as its electrons' and holes', whose masses depend strongly on the functional, and whose real carriers often hop as small polarons."}}, "run_times": {"this_property": ["r²SCAN+rVV10 single point with band energies, 5 runs (62 atoms, 18 k-points): from 16 s (bands at 38 k-points) to 3.0 min (bands at 320 k-points) on 16 vCPUs, summing to 8.3 min.", "BoltzTraP2, band interpolation and Boltzmann transport (62 atoms, 4 bands, 355 irreducible k-points): 3 s on 4 vCPUs (AMD EPYC).", "Together these used 2.2 vCPU-hours."]}}